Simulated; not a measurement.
{"formula": "Ag2Au6Ge", "space_group": "Cmmm", "property": "optical response and colour of a metal", "method": {"name": "r²SCAN", "program": "dft", "known_error": "In our tests on 21 metals, its reflectance near 633 nm missed the measured one by 4 percentage points in the median, but by 19 to 28 in copper, TiN and AuAl₂, and in an earlier test by 38 in VN."}, "notes": ["The spectrum is that of independent particles, without local fields or spin–orbit coupling. The free electrons' damping isn't calculated, but taken as 0.1 eV. The transitions between bands are smeared by 0.1 eV, and their lifetimes, which would smooth peaks and dips, are left out.", "A reflectance is a flat surface's at normal incidence, and the colour is that of its mirror reflection in daylight. They and ε are means over polarisations. The film is free-standing and has that mean ε, and the sunlight is AM1.5G. The sphere is far smaller than the wavelength, and a value for a range is a mean over photon energy.", "r²SCAN puts the filled d bands of Ag and Au too high, so any transitions from them begin too low, in a true metal by some tenths of an eV.", "The lowest plasmon is taken as the first energy at which ε₁ rises through zero with an ε₂ under 2, or under 5 if that zero is sharp."], "structure": {"cell": {"a": 8.004, "b": 14.16, "c": 2.842}, "sites": [["Ag", "4i", 0, 0.1843, 0], ["Au", "4g", 0.1713, 0, 0], ["Au", "8q", 0.1799, 0.3393, 0.5], ["Ge", "2c", 0.5, 0, 0.5]], "relaxed_in": "r²SCAN", "starting_structure": "a calculated one from the Alexandria database"}, "values": {"unscreened_plasma_energy_of_free_electrons_eV": 6.64, "least_unscreened_plasma_energy_over_polarisations_eV": 5.82, "polarisation_of_plasmon_and_onset": "along c", "lowest_plasmon_eV": null, "interband_onset_eV": null, "reflectance_percent": {"450 nm": 58, "550 nm": 77, "633 nm": 83, "650 nm": 84}, "permittivity_at_633_nm": {"ε1": -20, "ε2": 9.5}, "interband_ε2": {"0.5 eV": 100, "0.75 eV": 66, "1 eV": 50, "1.25 eV": 32, "1.5 eV": 22, "2 eV": 8.4, "3 eV": 7.1, "5 eV": 5.4}, "plasmonic_quality_−ε1/ε2_at_633_nm": 2.1, "colour_CIELAB": {"L*": 90, "a*": 0, "b*": 14, "C*": 14}, "sunlight_absorbed_by_an_opaque_piece_percent": 22, "daylight_through_a_10_nm_film_percent": 37, "width_of_hyperbolic_range_eV": 0.0, "absorption_of_a_small_sphere_in_water_um2_per_um3": {"400 to 700 nm": 24, "700 to 1350 nm": 2.0}, "mean_interband_ε2_from_800_to_2500_nm": 50}, "ground_state": {"method": "r²SCAN", "program": "dft", "energy_above_hull_meV_per_atom": 87, "magnetic_order": "none"}, "notes_on_the_results": {"notes": ["The free electrons' plasma energy is 6.64 eV (5.9 along a, 5.8 along b and 8.0 along c). The plasmon is given for light polarised along c, where the crystal conducts best. That polarisation's ε₁ first rises through zero at 6.99 eV, but with an ε₂ of 3.1 that is too damped to count as a plasmon. With such a loss a zero counts only if its width is under a fifth of its energy, and this one's width is more than that energy. That polarisation has no plasmon up to 23 eV.", "For light polarised along c, the ε₂ of the transitions between bands is already over 1 at 0.3 eV, the lowest energy that is looked at, so no onset is given.", "At 633 nm, depending on the polarisation, it reflects 82% along a, 81% along b and 87% along c, a contrast of 6 points.", "The absorption of a small sphere of it in water has no strong, clear peak between 0.5 and 5 eV, but rises to 85 μm² per μm³ by 5 eV. The sphere's plasmon needs ε₁ near −3.5 and a small ε₂.", "From 7.00 eV to 8 eV, the highest that is looked at, ε₁ is negative for one polarisation and positive for another. But to count as hyperbolic it has to be larger in size than ε₂ in both, and no such range is 0.05 eV wide. Within that stretch it comes nearest at 7.40 eV, where ε is −0.23 + 3.2i along a, −0.19 + 3.2i along b and 0.21 + 3.0i along c.", "The remaining notes are on the crystal's structure and ground state.", "The crystal's relaxation began in space group C2/m with 9 atoms in the primitive cell, and ended within 0.03 Å of the higher symmetry of space group Cmmm."]}, "run_times": {"this_property": ["r²SCAN single point with independent-particle optics (9 atoms, 352 k-points, 176-point k-mesh for the optics, 133 bands, k·p interpolation between the k-points): 2.5 min on 4 vCPUs (Intel Xeon)."]}}